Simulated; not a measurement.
{"formula": "CaPtSbO6", "space_group": "P-31c", "property": "band gap", "method": {"name": "HSE06, without phonons or spin–orbit coupling", "program": "The DFT code, with its own PAW data", "known_error": "We have no test on such magnets, and in our tests on 44 magnetic insulators of 3d metals HSE06 missed the measured gap by 0.7 eV on average."}, "notes": ["HSE06 with spin–orbit coupling isn't set up here for magnets.", "Spin–orbit coupling, which is left out, may change this gap.", "The remaining notes are on the crystal's structure and ground state.", "Without a U, r²SCAN can turn an insulating oxide or halide with moments into a metal.", "r²SCAN can give a metal moments that are too large, or that the real one lacks, and can choose the wrong order."], "caution": "Some of these results are doubtful; see the notes after them.", "values": {"band_gap_eV": 0.5, "gap_type": null, "least_direct_gap_eV": null, "band_gap_with_spin_orbit_eV": null, "sizes_of_the_largest_moments_within_atomic_spheres_μB": {"Pt": 0.38, "O": 0.22}}, "structure": {"cell": {"a": 5.244, "c": 9.932}, "sites": [["Ca", "2b", 0, 0, 0], ["Pt", "2c", "1/3", "2/3", 0.25], ["Sb", "2d", "2/3", "1/3", 0.25], ["O", "12i", 0.0025, 0.3634, 0.1423]], "relaxed_in": "r²SCAN", "starting_structure": "a calculated one from the Alexandria database"}, "ground_state": {"method": "r²SCAN", "program": "dft", "energy_above_hull_meV_per_atom": 59, "band_gap_eV": 0.0, "band_gap_with_spin_orbit_eV": 0.0, "magnetic_order": "ferromagnetic"}, "notes_on_the_results": {"notes": ["By itself the majority spin has a gap of 4.18 eV, and the minority spin one of 0.50.", "The band edges were sought over the whole zone, but the least direct gap wasn't.", "HSE06's state is the lowest that the DFT code found in a search among other orbitals, spin states and valences, in the ground state's cell and magnetic order.", "It lies 4.7 meV per atom below the state that HSE06 reaches without a search, which has no gap.", "Atoms of O whose moments are alike in size in r²SCAN, at about 0.10 μB, have from 0.01 to 0.22 μB in it.", "Its electrons have less symmetry than the structure, which wasn't relaxed in that state.", "A distortion would probably widen the gap.", "The search can miss a lower state, and doesn't try orders of the charges or orbitals that need a larger cell.", "The gap is from a k-mesh of 75 points, and changes by under 1% on one of 196.", "HSE06 can hold up moments and open a false gap in a compound of a 4d or 5d metal that is really a metal, as many ruthenates and molybdates are.", "The remaining notes are on the crystal's structure and ground state.", "The Pt ions lie on a symmetry axis and, by a rough count from the net moment, may have their d level partly filled. Uniform strains that split it led to no clearly lower state, but no run started from a Jahn–Teller distortion that alternates from ion to ion. So r²SCAN could have missed a gap that needs such a distortion, or an order of the orbitals or charges.", "Spin–orbit coupling takes the ground state's density of states at the Fermi level from 0.49 to 0.60 per eV per atom."]}, "run_times": {"this_property": ["HSE06 single point (18 atoms, 75 k-points, spin-polarised): 57 s on 16 vCPUs (Intel Xeon).", "HSE06 search for a lower state of the electrons (18 atoms, 75 k-points, spin-polarised): 18 min on 16 vCPUs (Intel Xeon).", "HSE06 single point with a search for the band edges (18 atoms, 75 k-points, spin-polarised): 2.0 min on 16 vCPUs (Intel Xeon).", "HSE06 single point with a search for the band edges, on a denser k-mesh (18 atoms, 196 k-points, spin-polarised): 4.1 min on 16 vCPUs (Intel Xeon).", "Together these used 6.6 vCPU-hours."]}}